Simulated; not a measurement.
{"formula": "Sc3AlO6", "space_group": "Cmc2_1", "property": "dielectric response", "method": {"name": "r²SCAN perturbation theory, at 0 K", "program": "dft", "known_error": "In our tests against measurements, in r²SCAN, electronic permittivities under 5, in transition metals' compounds, were typically 10% off (4 crystals), and static ones under 20 were 4% off (85, mostly measured at room temperature)."}, "notes": ["The indices and the reflectance, at normal incidence, hold well below the gap and above the vibrations, and the polarisability is by Clausius and Mossotti's relation. A single permittivity is a mean over directions, and the single index and the reflectance follow from the mean electronic permittivity. The principal indices are listed lowest first, and the birefringence is their spread.", "Tensors have x along a and y in the plane of a and b, and a Born tensor is that of the atom at its site's listed position, with a row for each direction of the field. An element's sites are numbered in the structure's order.", "The listed frequencies are harmonic, at Γ and transverse, with each degenerate set given once. Stability away from Γ wasn't calculated.", "The static permittivity is for a cell that keeps its shape, so it leaves out any part from a piezoelectric strain.", "The remaining notes are on the crystal's structure and ground state.", "The gap in r²SCAN is typically 20 to 30% too narrow, by our tests."], "caution": "The crystal's structure or ground state is in some doubt; see the notes after the results.", "structure": {"cell": {"a": 8.264, "b": 10.385, "c": 5.065}, "sites": [["Sc", "4a", 0, 0.1003, 0], ["Sc", "8b", 0.192, 0.3962, 0.0557], ["Al", "4a", 0, 0.3023, 0.585], ["O", "4a", 0, 0.2861, 0.2408], ["O", "4a", 0, 0.4574, 0.7288], ["O", "8b", 0.1595, 0.2305, 0.7631], ["O", "8b", 0.1618, 0.0227, 0.2779]], "relaxed_in": "r²SCAN", "starting_structure": "a calculated one from the Alexandria database"}, "values": {"static_permittivity": 16.4, "electronic_permittivity": 4.18, "ionic_permittivity": 12.2, "refractive_index": 2.04, "principal_refractive_indices": [2.023, 2.052, 2.056], "birefringence": 0.032, "reflectance_below_the_gap": 0.118, "electronic_polarisability_Å3_per_formula_unit": 13.3, "static_permittivity_tensor": [[17.2, 0, 0], [0, 15.9, 0], [0, 0, 16.0]], "electronic_permittivity_tensor": [[4.23, 0, 0], [0, 4.09, 0], [0, 0, 4.21]], "born_charges_e": [{"site": "Sc1", "mean": 3.69, "tensor": [[3.79, 0, 0], [0, 3.51, -0.17], [0, -0.31, 3.79]]}, {"site": "Sc2", "mean": 3.78, "tensor": [[3.91, 0.3, 0.07], [0.28, 3.74, -0.1], [0.16, -0.07, 3.7]]}, {"site": "Al", "mean": 2.65, "tensor": [[2.44, 0, 0], [0, 2.61, -0.2], [0, 0, 2.9]]}, {"site": "O1", "mean": -2.26, "tensor": [[-2.15, 0, 0], [0, -2.23, 0.06], [0, 0.03, -2.4]]}, {"site": "O2", "mean": -2.22, "tensor": [[-2.31, 0, 0], [0, -2.28, 0.24], [0, 0.27, -2.08]]}, {"site": "O3", "mean": -2.23, "tensor": [[-2.18, 0.17, 0.21], [0.25, -2.44, -0.28], [0.31, -0.26, -2.08]]}, {"site": "O4", "mean": -2.48, "tensor": [[-2.61, -0.07, -0.37], [-0.04, -2.1, -0.2], [-0.26, -0.12, -2.73]]}], "infrared_active_frequencies_cm-1": [167, 168, 195, 198, 202, 231, 235, 241, 252, 255, 258, 290, 299, 323, 326, 332, 361, 368, 373, 383, 397, 399, 406, 408, 421, 432, 435, 440, 460, 467, 470, 508, 559, 573, 579, 630, 675, 692, 706, 712, 716, 738, 777, 801], "permittivity_that_each_adds": [0.17, 0.82, 0.33, 0.1, 0.24, 0.09, 0.05, 0.26, 0.43, 0.11, 1.79, 1.8, 0.0, 0.37, 0.3, 0.19, 0.97, 0.68, 0.22, 0.0, 0.09, 0.01, 0.87, 0.83, 0.04, 0.32, 0.05, 0.1, 0.25, 0.03, 0.01, 0.15, 0.02, 0.0, 0.0, 0.03, 0.0, 0.05, 0.01, 0.15, 0.15, 0.0, 0.1, 0.0], "other_optical_frequencies_cm-1": [129, 177, 212, 236, 268, 296, 351, 379, 411, 440, 501, 638, 745], "highest_polar_longitudinal_frequency_cm-1": 848}, "ground_state": {"method": "r²SCAN", "program": "dft", "energy_above_hull_meV_per_atom": 73, "magnetic_order": "none"}, "notes_on_the_results": {"notes": ["Of the 12.2 that the ions add to the mean permittivity, 1.80 comes from the vibration at 290 cm⁻¹ (kinetic energy 54% Sc, 33% O and 12% Al) and 1.79 from that at 258 cm⁻¹ (63% O and 29% Sc). The lowest vibration that adds 0.1 or more is at 167 cm⁻¹ (78% Sc and 20% O), and adds 0.17. The polar vibrations' mean frequency, weighted by what each adds and taken over inverse squares, is 281 cm⁻¹.", "The lowest optical vibration's kinetic energy is 54% Sc, 31% O and 15% Al, and the highest one's 66% O and 32% Al.", "The remaining notes are on the crystal's structure and ground state.", "The crystal lies 73 meV per atom above another structure of this formula, one from Alexandria in space group R-3."]}, "run_times": {"this_property": ["r²SCAN DFPT Γ-point phonons, permittivity and Born charges with their ground state (20 atoms, 48 k-points, further k-points of its own for the field's response): 32 s on 16 vCPUs (AMD EPYC)."]}}